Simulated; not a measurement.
{"formula": "WNi4Rh", "space_group": "C2/m", "property": "relaxed structure and formation energy", "method": {"name": "r²SCAN", "program": "dft", "known_error": "On magnetic metals in our tests, it missed measured formation enthalpies by 0.08 eV per atom and volumes by 2% on average. Its competing phases and elements may have used any of our builds. Put on one zero, their energies agreed within 0.13 meV per atom in nine of ten, but about one magnetic run in fifty ended in another state."}, "notes": ["A learned potential took the relaxation's first steps, and DFT finished it. No distortion of lower symmetry was looked for, except any that an order of spins or orbitals brings, so the crystal may be unstable against one.", "The values with spin–orbit coupling rest on a further run, with no atom moved and the spins started along c. All the others leave it out.", "The hull is built from a list of measured and predicted phases of these elements, in the same method. Most of those were relaxed by a learned potential and then loosely by DFT, which in a few left the potential's cell as it was.", "In our tests the cohesive energies of 22 transition metals missed by 0.4 eV per atom on average, and a compound carries its elements' errors in proportion.", "The states at the Fermi level are averaged over about 0.1 eV.", "A label such as Ni1 counts that element's sites, in the structure's order.", "The formation energy is relative to bcc W, ferromagnetic fcc Ni and fcc Rh.", "Our list of phases has no other structure of this formula, so none was compared."], "caution": "Some of these results are doubtful; see the notes after them.", "structure": {"cell": {"a": 4.456, "b": 7.618, "c": 4.441, "beta": 109.35}, "sites": [["W", "2a", 0, 0, 0], ["Ni", "4g", 0, 0.3317, 0], ["Ni", "4h", 0, 0.1672, 0.5], ["Rh", "2d", 0, 0.5, 0.5]], "relaxed_in": "r²SCAN", "before_relaxation": {"source": "a calculated one from the Alexandria database", "space_group": "C2/m", "cell": {"a": 4.513, "b": 7.71, "c": 4.476, "beta": 109.24}, "sites": [["W", "2a", 0, 0, 0], ["Ni", "4g", 0, 0.3317, 0], ["Ni", "4h", 0, 0.1671, 0.5], ["Rh", "2d", 0, 0.5, 0.5]]}}, "values": {"formation_energy_eV_per_atom": -0.014, "energy_above_hull_meV_per_atom": 88, "cohesive_energy_eV_per_atom": 5.35, "band_gap_eV": 0.0, "states_at_fermi_level_per_eV_per_atom": 0.94, "unenhanced_sommerfeld_coefficient_mJ_per_K2_per_mol_of_atoms": 2.22, "density_g_per_cm3": 12.17, "volume_Å3_per_atom": 11.86, "magnetic_order": "ferromagnetic", "kind_of_order_is_decided_in_this_method": true, "net_moment_μB_per_formula_unit": 1.55, "formation_energy_with_spin_orbit_eV_per_atom": -0.009, "band_gap_with_spin_orbit_eV": 0.0, "states_at_fermi_level_with_spin_orbit_per_eV_per_atom": 0.96, "dimensions_of_bonding": 3, "is_polar": false, "nearest_neighbours_Å": {"W–Ni": 2.53, "Ni–Rh": 2.54}, "neighbours": {"W": "10 Ni (2 at 2.53, 4 at 2.56 and 4 at 2.57 Å) and 2 Rh at 2.57 Å [cuboctahedron]", "Ni1": "3 W (1 at 2.53 and 2 at 2.57 Å), 7 Ni (4 at 2.55, 1 at 2.56 and 2 at 2.57 Å) and 2 Rh at 2.56 Å [cuboctahedron]", "Ni2": "3 Rh (1 at 2.54 and 2 at 2.57 Å), 7 Ni (3 at 2.55, 2 at 2.56 and 2 at 2.57 Å) and 2 W at 2.56 Å [cuboctahedron]", "Rh": "10 Ni (2 at 2.54, 4 at 2.56 and 4 at 2.57 Å) and 2 W at 2.57 Å [cuboctahedron]"}, "lowest_mixture_of_other_formulas": [{"formula": "WNi4", "space_group": "I4/m", "share_of_atoms": 0.417, "formation_energy_eV_per_atom": -0.061, "structure_is_from": "the Materials Project"}, {"formula": "WNiRh2", "space_group": "Pmmn", "share_of_atoms": 0.333, "formation_energy_eV_per_atom": -0.228, "structure_is_from": "Alexandria"}, {"formula": "Ni", "share_of_atoms": 0.25}], "energy_above_that_mixture_meV_per_atom": 88}, "notes_on_the_results": {"notes": ["DFT often gives a metal weak moments that the real one lacks, so this one's may not be real."]}, "run_times": {"relaxation_and_ground_state": ["The learned potential PET-OMat, first guess at the structure, which DFT may not use (6 atoms): 14 s on 4 vCPUs (AMD EPYC).", "r²SCAN single point, 5 runs (6 atoms): from 14 s (5×5×5 k-mesh, spin-polarised) to 42 s (8×8×8 k-mesh, spin-polarised, light settings) on 4 vCPUs (Intel Xeon), summing to 2.1 min.", "r²SCAN single point, 8 runs (spin-polarised): from 16 s to 59 s (both of those: 12 atoms, 256 k-points, light settings) on 16 vCPUs (Intel Xeon), summing to 4.7 min.", "r²SCAN relaxation, 4 runs (spin-polarised): from 26 s (6 atoms, 525 k-points, 6 steps) to 71 s (12 atoms, 726 k-points, 4 steps) on 16 vCPUs (Intel Xeon), summing to 3.0 min.", "r²SCAN single point, 6 runs (12 atoms, 256 k-points, spin-polarised, light settings): 41 s to 2.0 min each on 16 vCPUs, summing to 8.3 min.", "r²SCAN single point with band energies, 2 runs (6 atoms, 1,452 k-points, spin-polarised): 26 s (bands at 424 k-points) and 54 s (bands at 423 k-points) on 16 vCPUs (Intel Xeon).", "r²SCAN single point with density of states (6 atoms, 294 k-points, 2,352-point k-mesh for the density of states, spin-polarised): 20 s on 16 vCPUs (Intel Xeon).", "r²SCAN+SOC single point with density of states (6 atoms, 294 k-points, 2,352-point k-mesh for the density of states): 94 s on 16 vCPUs (Intel Xeon).", "Together these used 5.3 vCPU-hours."]}}